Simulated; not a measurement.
{"what": "Modifying a surface, as before an etch: O replaced by 2 F, on bare tetragonal SrTiO₃(001), SrO-ended", "coverage": "6 exchanges in the cell, which is 5.0 per nm², or 3/2 for each (1×1) cell of the unreconstructed face (a tetragonal cell, with twice the cubic one's area)", "series": "The coverage changes, through 1, 3, 6, 9 and 12 in the cell.", "method": "Plane-wave PAW DFT in our DFT code, with a smooth cutoff centred on 570 eV, a Γ-centred 2×2 mesh, a dipole correction, and Gaussian smearing of 0.02 eV, extrapolated to zero. Slabs and gases were relaxed in r²SCAN+rVV10. RPBE, rev-vdW-DF2 and HSE06 are single points on the r²SCAN+rVV10 structures and lattice, and of those only rev-vdW-DF2 has dispersion. The cell keeps the untreated lattice, so a modified layer can be strained. Energies have no zero-point, thermal or spin–orbit terms, and none is a barrier. Each slab's energy had a search for lower electronic states, spin-polarised ones included (a lighter one in HSE06). Each gas is the lowest of a few shapes, in each functional's own lowest spin, which needn't be the measured ground state.", "starting_surface": "Sr₂₄Ti₁₆O₅₆, over 121.1 Å². The slab was cut from the bulk crystal, with 5 planes, of which the lowest 2 are held. Its back is bare and relaxed. This slab is the plain cut of the crystal's low-temperature form, and leaves out any reconstruction of the real face.", "search": "Basin hopping with short anneals, on the learned potentials PET-MAD-XS and PET-MAD-S (1.6), which have no spin, tried 12,487 structures, with the added atoms on the surface, in its bonds and beneath it. From the lowest, 400 more were tried on another learned potential. The lowest structures with other added elements were also tried here, first on a learned potential. The surface's own atoms could move, but none was added or lost beyond the exchange, which fixes only the net composition. A structure didn't count if a molecule had come off, if two like added atoms had bonded, if one lay among the held atoms, or if it stood over 6 Å above the starting top. DFT calculated 20 of them and relaxed 18, with PET-MAD-S choosing the optimiser's steps. The lowest in this cell needn't be the real surface's form, nor one that it can reach.", "known_errors": "This surface's values haven't been checked against measurements. On elemental metals, r²SCAN+rVV10 overbound 14 measured adatoms by a mean 12% of their bonds (0.41 eV), and RPBE erred by 5%. Against nine measured enthalpies of reactions among main-group gases, the bare electronic energies were off by a mean 2% (0.16 eV) in r²SCAN+rVV10, 8% in RPBE, 5% in rev-vdW-DF2 and 2% in HSE06. Against four of tungsten's fluorides, which also lack spin–orbit coupling, r²SCAN+rVV10 overbound by a mean 7% (0.9 eV). Removal energies haven't been checked against measurements, and aren't etch rates. They can jump by several eV between coverages, with how well the hole heals. Of about 1,600 whose remaining atoms another calculation also reached, a fifth were over 10% lower with the rest in its lowest known form. RPBE's removal energies can be far below the others'. In one test each on Si, TiN and HfO₂, relaxing the slabs in RPBE at its own volume raised them by 1, 5 and 19% (up to 0.65 eV), which closed under a fifth of that difference. A second search, twice as hard and from another seed, ended over 0.05 eV a cell above or below the first in 3 of 78 plain overlayers, and in 33 of 76 rebuilt layers. Those 33 differed by a median 3% of the mean reaction energy (0.04 eV), and four by over 10%. On the same structures and one k-point, VASP differed from our DFT code by a mean 0.7% in both 173 reaction energies (0.01 eV) and 100 removal energies (0.03 eV). Lower structures can still have been missed. A rebuilt layer's shift of levels depends on the structure that its search ended in, which all the methods share. In 76 such layers a second search moved it by a mean 22% (0.24 eV) in r²SCAN+rVV10, and by up to 2 eV, with a change of sign. It moved 78 plain overlayers' shifts by a mean 4%, and seven of those by 0.05 to 0.5 eV.", "lowest_structure_in_r²SCAN+rVV10": "Back bonds broken in the cell, besides those of the atoms that were exchanged: 13. Added atoms that lie beneath a neighbour: 6. Atoms other than H, N, O, S and halogens that lie over 1.2 Å from the starting places that they best match: 4 Sr (up to 2.4 Å).", "reaction_energies_eV (negative is downhill)": [{"reaction": "O(surface) + 2 HF(g) → 2 F(surface) + H₂O(g)", "mean_from_the_starting_surface": {"r²SCAN+rVV10": -2.67, "RPBE": -2.52, "rev-vdW-DF2": -2.51, "HSE06": -2.59}, "methods_on_its_sign": "they agree", "mean_from_3_to_6_in_the_cell": {"r²SCAN+rVV10": -2.71, "RPBE": -2.59, "rev-vdW-DF2": -2.55, "HSE06": -2.66}}, {"reaction": "O(surface) + F₂(g) → 2 F(surface) + 1/2 O₂(g)", "mean_from_the_starting_surface": {"r²SCAN+rVV10": -5.81, "RPBE": -5.56, "rev-vdW-DF2": -5.51, "HSE06": -5.79}, "methods_on_its_sign": "they agree"}], "taking_off_an_atom": {"about": "The energy to take one atom of the surface into the gas, alone or with ligands from within 5 Å. PET-MAD-S ranked up to 12 unlike atoms that have enough within that reach, mostly with only their own and the nearest others, and DFT relaxed what the easiest of those left behind. That had no further search, so each value is an upper bound on its reaction's energy in this cell. A lone atom was taken from a modified site. Bonds and moves are net changes, since a like atom can drop into the hole. Only these products were tried.", "from_this_surface": [{"leaves_as": "SrF₂(g)", "its_unpaired_electrons_in_r²SCAN+rVV10": 0, "energy_eV": {"r²SCAN+rVV10": 5.25, "RPBE": 3.48, "rev-vdW-DF2": 4.68, "HSE06": 4.4}, "methods_on_the_sign": "they agree", "bonds_cut": {"Sr–F": 8}, "its_ligands": "It had 2 of its 2 ligands already.", "atoms_tried": 4, "largest_move_of_the_rest_Å": 0.51}, {"leaves_as": "TiF₄(g)", "its_unpaired_electrons_in_r²SCAN+rVV10": 0, "energy_eV": {"r²SCAN+rVV10": 7.55, "RPBE": 5.14, "rev-vdW-DF2": 6.75, "HSE06": 6.5}, "methods_on_the_sign": "they agree", "bonds_cut": {"Ti–O": 5, "Ti–F": 2, "Sr–F": 12}, "net_bonds_gained_by_the_rest": {"Sr–O": 2, "Sr–F": -1}, "its_ligands": "It had 1 of its 4 ligands, but by the net change it left 1 of those behind, and took 4 from other atoms.", "atoms_tried": 3, "largest_move_of_the_rest_Å": 2.01}]}, "the_modified_layer": {"about": "All in r²SCAN+rVV10, as means over each group. For the surface's own atoms, two numbers are the values before and after the modification. Bonds are judged by distance. A back bond joins two of the starting surface's atoms, other than H and terminal groups, and counts as broken once it's 25% longer or another atom has gone into it. ICOHP (more negative for a stronger covalent bond, and not a bond energy) and the bond order ICOBI come from our DFT code's own, still provisional projection, and compare only between bonds of the same elements. Bader's charges are left out where their basins are in doubt. Löwdin's depend on the projection, and show only trends.", "added_atoms": [{"atoms": "6 F, bonded to 3 Sr and 1 Ti, with at least one of those over 0.6 Å above it", "height_over_those_Å": 0.33, "Bader_charge_e": -0.83, "Löwdin_charge_e": -0.69, "F–Ti": {"length_Å": 2.099, "range_Å": [2.03, 2.14], "ICOHP_eV": -2.53, "ICOBI": 0.27}, "F–Sr": {"length_Å": 2.496, "range_Å": [2.43, 2.56], "ICOHP_eV": -0.68, "ICOBI": 0.07}}, {"atoms": "4 F, bonded to 3 Sr", "height_over_those_Å": 0.87, "Bader_charge_e": -0.86, "Löwdin_charge_e": -0.81, "F–Sr": {"length_Å": 2.514, "range_Å": [2.38, 2.71], "ICOHP_eV": -0.89, "ICOBI": 0.1}}, {"atoms": "2 F, bonded to 2 Sr", "height_over_those_Å": 1.0, "Bader_charge_e": -0.86, "Löwdin_charge_e": -0.82, "F–Sr": {"length_Å": 2.301, "ICOHP_eV": -1.29, "ICOBI": 0.15}}], "lowest_and_highest_added_atom_over_the_starting_top_Å": [-0.05, 1.89], "mean_distance_to_the_nearest_like_added_atom_Å": {"F": 2.75}, "the_surface's_atoms": [{"atoms": "1 Sr, bonded to 2 F of the added atoms", "rise_Å": 1.09, "Bader_charge_e": [1.61, 1.66], "change_of_Löwdin_charge_e": 0.06, "back_bonds_an_atom": {"before": 6.0, "kept": 2.0, "broken": 3.0, "lost_in_the_exchange": 1.0, "new": {"O": 1.0}}, "kept_back_bonds": {"to": "O", "length_Å": [2.663, 2.56], "ICOHP_eV": [-0.69, -0.78], "ICOBI": [0.098, 0.106]}}, {"atoms": "4 Sr, bonded to 4 F of the added atoms", "rise_Å": 0.14, "Bader_charge_e": [1.61, 1.68], "change_of_Löwdin_charge_e": 0.03, "back_bonds_an_atom": {"before": 6.8, "kept": 4.8, "lost_in_the_exchange": 2.0, "new": {"O": 0.2}}, "kept_back_bonds": {"to": "O", "length_Å": [2.644, 2.724], "ICOHP_eV": [-0.59, -0.54], "ICOBI": [0.08, 0.068]}}, {"atoms": "2 Sr, bonded to 5 F of the added atoms", "rise_Å": 1.08, "Bader_charge_e": [1.61, 1.7], "change_of_Löwdin_charge_e": 0.06, "back_bonds_an_atom": {"before": 7.0, "kept": 1.0, "broken": 3.5, "lost_in_the_exchange": 2.5}, "kept_back_bonds": {"to": "O", "length_Å": [2.67, 2.657], "ICOHP_eV": [-0.5, -0.64], "ICOBI": [0.066, 0.086]}}, {"atoms": "1 Sr, bonded to 6 F of the added atoms", "rise_Å": 1.24, "Bader_charge_e": [1.61, 1.72], "change_of_Löwdin_charge_e": 0.05, "back_bonds_an_atom": {"before": 6.0, "kept": 1.0, "broken": 3.0, "lost_in_the_exchange": 2.0}, "kept_back_bonds": {"to": "O", "length_Å": [2.572, 2.821], "ICOHP_eV": [-0.63, -0.49], "ICOBI": [0.082, 0.069]}}, {"atoms": "6 Ti, bonded to 1 F of the added atoms", "rise_Å": -0.13, "Bader_charge_e": [2.32, 2.32], "change_of_Löwdin_charge_e": 0.04, "back_bonds_an_atom": {"before": 6.0, "kept": 5.0, "lost_in_the_exchange": 1.0}, "kept_back_bonds": {"to": "O", "length_Å": [1.957, 1.929], "ICOHP_eV": [-4.44, -4.87], "ICOBI": [0.62, 0.733]}}], "broken_back_bonds_in_the_cell": 13}, "levels_eV": {"about": "The edges are the highest filled and lowest empty levels on the mesh, from the vacuum over the top face. The whole slab's are often states of its untreated back, so the upper half's take only levels with a third or more of their weight above about the starting slab's middle, and can jump by 1 eV or more as a level crosses that share. They are a thin slab's, which may be surface states, and aren't the bulk's ionisation energy or electron affinity.", "edges": {"r²SCAN+rVV10": {"before": {"whole_slab": [-4.13, -1.73], "upper_half": [-4.13, -1.73]}, "after": {"whole_slab": [-5.64, -3.72], "upper_half": [-5.64, -3.3]}}, "HSE06": {"before": {"whole_slab": [-4.77, -1.25], "upper_half": [-4.77, -1.25]}, "after": {"whole_slab": [-6.35, -3.29], "upper_half": [-6.35, -2.9]}}}, "rise_of_the_vacuum_level_over_the_held_atoms'_potential": {"r²SCAN+rVV10": 2.04, "RPBE": 1.98, "rev-vdW-DF2": 1.93, "HSE06": 2.09}}, "other_structures": {"others_that_r²SCAN+rVV10_relaxed_to_within_0.01_to_0.2_eV_a_cell": 6}, "structure": {"about": "Relaxed in r²SCAN+rVV10, in Cartesian Å, and without its 40 deepest atoms.", "cell": [[11.005, 0.0, 0.0], [0.0, 11.005, 0.0], [0.0, 0.0, 27.0]], "added": ["F 10.91 2.84 11.73", "F 2.84 10.91 11.73", "F 9.28 6.60 11.33", "F 7.16 4.48 11.33", "F 4.48 7.16 11.33", "F 6.60 9.28 11.33", "F 2.38 8.12 9.89", "F 5.63 0.37 9.89", "F 0.37 5.64 9.89", "F 8.12 2.38 9.89", "F 5.29 5.29 9.78", "F 8.47 8.46 9.78"], "others": ["Sr 6.88 6.88 10.88", "Sr 1.38 1.37 10.73", "Sr 9.45 4.30 10.72", "Sr 4.30 9.45 10.72", "O 10.74 10.75 9.84", "O 3.01 3.01 9.84", "Sr 5.62 2.88 9.78", "Sr 10.88 8.14 9.78", "Sr 8.13 10.87 9.77", "Sr 2.88 5.62 9.77", "O 1.38 1.37 8.08", "O 9.63 4.13 8.08", "O 4.10 9.65 8.08", "Ti 10.99 11.00 8.06", "Ti 2.76 2.76 8.06", "O 6.89 6.86 8.05", "O 6.88 9.66 7.90", "O 4.10 6.87 7.89", "O 6.85 4.07 7.89", "O 9.68 6.91 7.89", "O 1.31 9.56 7.83", "O 1.41 4.17 7.82", "O 4.19 1.44 7.82", "O 9.58 1.34 7.82", "O 1.39 6.87 7.81", "O 6.89 1.36 7.81", "Ti 8.30 2.73 7.79", "Ti 0.02 5.46 7.79", "Ti 2.73 8.30 7.79", "Ti 5.46 0.03 7.79", "Ti 5.52 5.53 7.78", "Ti 8.23 8.23 7.78", "O 4.15 4.17 7.73", "O 9.58 9.61 7.73", "Sr 2.66 0.09 6.04", "Sr 0.09 2.66 6.04", "Sr 8.27 5.48 6.02", "Sr 5.48 8.27 6.02", "Sr 11.00 8.32 5.98", "Sr 5.43 2.75 5.98", "Sr 2.75 5.43 5.98", "Sr 8.32 11.00 5.98", "O 2.81 8.31 5.94", "O 5.45 10.94 5.94", "O 8.30 2.82 5.94", "O 10.94 5.45 5.94", "O 5.58 5.58 5.93", "O 8.17 8.18 5.93", "O 2.71 2.72 5.89", "O 0.04 0.04 5.89"]}, "run_times": ["r²SCAN+rVV10 relaxation of the starting surface in our DFT code, with other functionals' single points (96 atoms): 449 s on 16 vCPUs (AMD EPYC).", "r²SCAN+rVV10 relaxations of a gas in our DFT code, with other functionals' single points, 6 runs (2 to 5 atoms): 143 to 1,851 s each on 8 vCPUs (AMD EPYC, Intel Xeon).", "relaxations with the treatment undone, on the learned potential PET-MAD-S (1.6): 177 s on 16 vCPUs (AMD EPYC).", "HSE06 single points in our DFT code, from r²SCAN+rVV10's states (96 atoms): 1,074 s on 32 vCPUs (Intel Xeon).", "basin hopping on the learned potentials PET-MAD-XS and PET-MAD-S (1.6), 2 runs (102 atoms): 3,470 to 4,509 s each on 16 vCPUs (AMD EPYC).", "random changes to structures, with no calculation, 2 runs: 6 s each on 4 vCPUs (AMD EPYC, Intel Xeon).", "relaxations with a learned potential, and not DFT, 4 runs (102 atoms): 3 to 32 s each on one shared H100.", "r²SCAN+rVV10 relaxations of a coverage's candidates in our DFT code, with other functionals' single points (102 atoms): 4,479 s on 16 vCPUs (Intel Xeon).", "r²SCAN+rVV10 relaxations of the surfaces that products leave behind, in our DFT code, with other functionals' single points (97 atoms): 1,542 s on 16 vCPUs (AMD EPYC).", "HSE06 single points in our DFT code, from r²SCAN+rVV10's states (102 atoms): 102 s on one H100."]}